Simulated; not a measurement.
{"formula": "FrTaB2O6", "space_group": "Pmn2_1", "property": "spin–orbit splittings at the band edges", "method": {"name": "r²SCAN with spin–orbit coupling", "program": "dft", "known_error": "In our tests on 11 semiconductors with no atom heavier than tellurium, r²SCAN's split-off energies were typically 5% under the measured ones (in Carrier and Wei, arXiv:cond-mat/0403409), while its gaps are usually too narrow, and its spin splittings have had only one test against measurement (Sakano et al., arXiv:1205.3005)."}, "notes": ["The bands, and so the gap, were made self-consistent with spin–orbit coupling, with no atom moved.", "Coordinates of k are in the reciprocal axes of the conventional cell.", "The remaining notes are on the crystal's structure and ground state.", "Nearly all the compounds of Fr from which the hull is built are copies of like elements' compounds, so a missing competing phase is likelier than usual.", "In a wide-gap oxide of Ti, V, Nb, Ta, Mo or W, the gap in r²SCAN is typically 0 to 15% below the measured edge of absorption, by our tests."], "values": {"r²SCAN_gap_without_the_coupling_eV": 3.95, "r²SCAN_gap_with_the_coupling_eV": 3.9, "valence_top_at": "near k = (0.01, 0.5, 0)", "conduction_bottom_at": "near k = (0.04, 0, 0)", "valence_spin_splitting_meV": 1, "valence_spin_splitting_coefficient_α_eV_Å": "under 0.05", "conduction_spin_splitting_meV": 15, "conduction_spin_splitting_coefficient_α_eV_Å": 0.22}, "structure": {"cell": {"a": 7.639, "b": 3.927, "c": 9.856}, "sites": [["Fr", "2a", 0, 0.0078, 0], ["Ta", "2a", 0, 0.4591, 0.3842], ["B", "4b", 0.162, 0.5028, 0.6736], ["O", "2a", 0, 0.5103, 0.7395], ["O", "2a", 0, 0.9822, 0.3807], ["O", "4b", 0.1737, 0.484, 0.5368], ["O", "4b", 0.1922, 0.4841, 0.2515]], "relaxed_in": "r²SCAN", "starting_structure": "a guess, made by putting other elements into another crystal's structure, with its cell estimated from like compounds, by learned potentials and a fit to DFT's volumes"}, "ground_state": {"method": "r²SCAN", "program": "dft", "energy_above_hull_meV_per_atom": 0, "magnetic_order": "none"}, "notes_on_the_results": {"notes": ["Without the coupling, neither edge is a threefold level that lies clear of the other bands, so no split-off energy is given.", "Spins at the valence edge: the band's two branches lie within 1 meV of each other. Near the zone-boundary point k = (0, 0.5, 0) they have no splitting that is linear in k, or one with a coefficient under 0.05 eV Å. The fit gives about 0.041, which is too small to be resolved here.", "Spins at the conduction edge: the band's two branches lie 15 meV apart. The edge lies 0.034 Å⁻¹ from Γ, where time reversal makes them meet, and 3.7 meV lower than the band there. Near Γ they part by 2αk, with a linear coefficient α of 0.22 eV Å along [1 0 0] and next to nothing across it. The spins keep mostly to one axis, along [0 1 0]. Their component along it makes up 98% of their squared length, with each direction of k weighted by its splitting squared. Rashba's pattern makes up 35% of the spins' squared length, with the same weights."]}, "run_times": {"this_property": ["r²SCAN+SOC single point with band energies (20 atoms, 36 k-points, with a search for the band edges over many further k-points): 13 min on 16 vCPUs (Intel Xeon)."]}}